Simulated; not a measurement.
{"formula": "Fe5IrPt4", "space_group": "Pmmm", "property": "relaxed structure and formation energy", "method": {"name": "r²SCAN", "program": "our DFT code", "known_error": "On magnetic metals in our tests, it missed measured formation enthalpies by 0.08 eV per atom and volumes by 2% on average. Its competing phases and elements may have used any of our builds. Put on one zero, their energies agreed within 0.13 meV per atom in nine of ten, but about one magnetic run in fifty ended in another state."}, "notes": ["A learned potential took the relaxation's first steps, and DFT finished it. No distortion of lower symmetry was looked for, except any that an order of spins or orbitals brings, so the crystal may be unstable against one.", "The values with spin–orbit coupling rest on a further run, with no atom moved and the spins started along c. All the others leave it out. In our tests on six compounds, our DFT code and VASP differed by 0.01 eV per atom on average in the coupling's effect on the formation energy.", "The hull is built from a list of measured and predicted phases of these elements, in the same method. Most of those were relaxed by a learned potential and then loosely by DFT, which in a few left the potential's cell as it was.", "In our tests the cohesive energies of 22 transition metals missed by 0.4 eV per atom on average, and a compound carries its elements' errors in proportion.", "The states at the Fermi level are averaged over about 0.1 eV.", "A label such as Fe1 counts that element's sites, in the structure's order.", "The formation energy is relative to ferromagnetic bcc Fe, fcc Ir and fcc Pt.", "Our list of phases has no other structure of this formula, so none was compared.", "r²SCAN puts the magnetic metals Cr, Fe and Co too low in energy beside many of their compounds, so one that has been made can seem unstable, most of all where that element is among its competing phases. In our tests, the formation energies of CoSb, Co₂P, Zr₂Co, HfCo₂, FeGe, FeSi and Cr₃Si lay about 0.1 to 0.2 eV per atom above measured ones, but those of Pt's alloys with Cr or Fe (CrPt₃, FePt, FePt₃ and Fe₃Pt) lay about as far below.", "r²SCAN can give a metal moments that are too large, or that the real one lacks, and can choose the wrong order."], "values": {"formation_energy_eV_per_atom": -0.301, "energy_above_hull_meV_per_atom": 12, "cohesive_energy_eV_per_atom": 5.62, "band_gap_eV": 0.0, "states_at_fermi_level_per_eV_per_atom": 0.4, "unenhanced_sommerfeld_coefficient_mJ_per_K2_per_mol_of_atoms": 0.94, "density_g_per_cm3": 15.06, "volume_Å3_per_atom": 13.8, "magnetic_order": "antiferromagnetic", "kind_of_order_is_decided_in_this_method": true, "net_moment_μB_per_formula_unit": 0.0, "formation_energy_with_spin_orbit_eV_per_atom": -0.289, "band_gap_with_spin_orbit_eV": 0.0, "states_at_fermi_level_with_spin_orbit_per_eV_per_atom": 0.41, "dimensions_of_bonding": 3, "is_polar": false, "nearest_neighbours_Å": {"Fe–Ir": 2.62, "Fe–Pt": 2.65}, "neighbours": {"Fe1": "8 Pt at 2.66 Å and 4 Fe (2 at 2.78 and 2 at 2.81 Å) [cuboctahedron]", "Fe2": "8 Pt (4 at 2.65 and 4 at 2.67 Å) and 4 Fe (2 at 2.78, 1 at 2.81 and 1 at 2.82 Å) [cuboctahedron]", "Fe3": "4 Ir at 2.62 Å, 4 Fe (1 at 2.65, 2 at 2.78 and 1 at 2.82 Å) and 4 Pt at 2.68 Å [cuboctahedron]", "Ir": "8 Fe at 2.62 Å, 2 Pt at 2.77 Å and 2 Ir at 2.78 Å [cuboctahedron]", "Pt1": "8 Fe (4 at 2.66 and 4 at 2.67 Å) and 4 Pt (2 at 2.78 and 2 at 2.79 Å) [cuboctahedron]", "Pt2": "8 Fe (4 at 2.65 and 4 at 2.68 Å), 1 Ir at 2.77 Å and 3 Pt (2 at 2.78 and 1 at 2.79 Å) [cuboctahedron]"}, "lowest_mixture_of_other_formulas": [{"formula": "FePt", "space_group": "P4/mmm", "share_of_atoms": 0.8, "formation_energy_eV_per_atom": -0.341, "structure_is_from": "the Materials Project"}, {"formula": "FeIr", "space_group": "Pm-3m", "share_of_atoms": 0.2, "formation_energy_eV_per_atom": -0.2, "structure_is_by_analogy": true}], "energy_above_that_mixture_meV_per_atom": 12}, "structure": {"cell": {"a": 2.779, "b": 3.572, "c": 13.903}, "sites": [["Fe", "1a", 0, 0, 0], ["Fe", "2q", 0, 0, 0.2018], ["Fe", "2q", 0, 0, 0.4048], ["Ir", "1h", 0.5, 0.5, 0.5], ["Pt", "2t", 0.5, 0.5, 0.1004], ["Pt", "2t", 0.5, 0.5, 0.301]], "relaxed_in": "r²SCAN", "before_relaxation": {"source": "a calculated one from the Alexandria database", "space_group": "Pmmm", "cell": {"a": 2.725, "b": 3.706, "c": 13.681}, "sites": [["Fe", "1a", 0, 0, 0], ["Fe", "2q", 0, 0, 0.203], ["Fe", "2q", 0, 0, 0.4085], ["Ir", "1h", 0.5, 0.5, 0.5], ["Pt", "2t", 0.5, 0.5, 0.1012], ["Pt", "2t", 0.5, 0.5, 0.3026]]}}, "run_times": {"relaxation_and_ground_state": ["The learned potential PET-OMat, first guess at the structure, which DFT may not use (10 atoms): 8 s on 4 vCPUs (Intel Xeon).", "Our DFT code, r²SCAN single point, 14 runs (10 atoms): from 12 s (252 k-points, light settings) to 44 s (252 k-points, spin-polarised, light settings) on 4 vCPUs (AMD EPYC), summing to 6.5 min.", "Our DFT code, r²SCAN single point, 27 runs (spin-polarised): from 10 s (20 atoms, 120 k-points, light settings) to 37 s (20 atoms, 320 k-points) on 16 vCPUs, summing to 8.3 min.", "Our DFT code, r²SCAN relaxation, 5 runs (spin-polarised): from 22 s (20 atoms, 140 k-points, 5 steps) to 41 s (20 atoms, 140 k-points, 6 steps) on 16 vCPUs (AMD EPYC), summing to 2.7 min.", "Our DFT code, r²SCAN single point, 4 runs (20 atoms, 120 k-points, spin-polarised, light settings): 23 to 28 s each on 16 vCPUs (AMD EPYC), summing to 99 s.", "Our DFT code, r²SCAN relaxation, with its SCF unconverged (20 atoms, 140 k-points, spin-polarised, 1 step): 5.4 min on 16 vCPUs (AMD EPYC).", "Our DFT code, r²SCAN relaxation (20 atoms, 140 k-points, spin-polarised, 6 steps): 46 min on 16 vCPUs (AMD EPYC).", "Our DFT code, r²SCAN single point with band energies (20 atoms, 320 k-points, bands at 143 k-points, spin-polarised): 74 s on 16 vCPUs (AMD EPYC).", "Our DFT code, r²SCAN single point with density of states (20 atoms, 96 k-points, 768-point k-mesh for the density of states, spin-polarised): 36 s on 16 vCPUs (AMD EPYC).", "Our DFT code, r²SCAN+SOC single point with density of states (20 atoms, 96 k-points, 768-point k-mesh for the density of states): 3.8 min on 16 vCPUs (AMD EPYC).", "Together these used 19 vCPU-hours."]}}